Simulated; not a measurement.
{"film": "amorphous InGaZnO₄ of low density (5.24 g/cm³)", "defect": "an oxygen vacancy", "method": "Plane-wave PAW DFT in VASP 6.6.1, with the potentials In_d, Ga_d_GW, Zn, O and H, at 450 eV, in a periodic amorphous cell of about 72 metal atoms, made self-consistent at the one k-point (¼, ¼, ¼). Each run begins with a rough one in PBEsol, which in a charged cell gives a BRMIX warning, as it starts from neutral atoms. Every run is a single point at a structure that r²SCAN relaxed in our DFT code, in a cell that a learned potential had quenched. A defect's structure is a minimum from a search about one site. It needn't be the lowest there, nor its charge the stable one. The cell has one defect for about 100 O, and a uniform background cancels any charge. Its O are matched to the perfect film's by the least movement, which also names any vacant site, and a distance from the defect is from the nearest of that site and its H. The O K edge is the absorption of X-rays by one O's 1s electron, in the dipole approximation, as the mean of three polarisations. The cell is made self-consistent, without spin, with a whole 1s electron or half of one taken from that O and from the cell, in the meta-GGA r²SCAN or LAK. With that density held, the empty levels are found at four special k-points. A line's energy is its level, plus the cost in total energy of the whole hole in the same functional, plus one constant for each method, which puts crystalline ZnO's highest peak at 537.6 eV, the median of seven published spectra, which span 1.1 eV. Lines are Gaussians, 1 eV wide at half height, and there are no vibrations or excitations of a second electron. Everything is for 528 to 548 eV. The edge is where the cross-section first reaches 0.25 Mb, the mean energy is weighted by it, and a peak is a maximum that stands out by 3% of the highest. An initial-state shift is the depth of r²SCAN's 1s level with no hole, less the mean in the perfect cell. For that, the levels of the half of the atoms that lie furthest from the defect are aligned with the perfect cell's. The O is the hydroxyl's, or at a vacancy the one within 4 Å whose level the vacancy changes most, up or down. It's compared with the O at the same site of the perfect film. A film's spectrum would be the mean over all its O. In, Ga and Zn count as bonded to O within 2.65, 2.35 and 2.5 Å, and to H within 2.45, 2.2 and 2.25, and H to O within 1.3.", "film's_making": "The film is modelled by 8 cubic, periodic and stoichiometric cells of 168 atoms, with no surface and no hydrogen of their own. A learned potential cooled each from a melt, at 10 K/ps from 1,900 to 700 K, in a swollen box that it then released, which left it less dense, with wider voids. r²SCAN relaxed the cells to zero pressure, though a cube keeps a shear stress of about 1 GPa, and aged them: it put a vacancy (neutral, and +2) or a proton at each O, or a hydride beside each metal atom, relaxed, undid that and relaxed again, and kept any form that was over 0.04 eV lower with no O–O or metal–metal bond. A wider search can still find lower ones. A sputtered or ALD film isn't made so, and its structure may differ.", "known_errors": "At three sites in r²SCAN with a whole hole, a 3×3×3 mesh in place of the four k-points changed the cross-section by 1% on average, and moved the edge and peaks by at most 0.1 eV, though a faint peak can come or go. No larger cell was tried, and no second code has repeated a spectrum.", "lab_check": "Six measured peaks of crystalline β-Ga₂O₃, In₂O₃ and Mg(OH)₂ were compared with our nearest ones. On the scale that we had fixed beforehand, from the highest peaks of ZnO and MgO, r²SCAN's with a whole hole were 1.0 eV off on average, or 30% of the peaks' spacing, which misses our bar of 15%. That matched different peaks of MgO, so after seeing the spectra we set the scale here on ZnO alone. On it the miss is 0.5 eV (15%) with a whole hole in either functional, which is no fresh test. Half a hole does as well on the oxides, but gives no separate first peak in the hydroxide. The heights weren't checked, and we found no measured spectrum of a film like these or of a defect.", "series": "O K edges: oxygen vacancies in amorphous InGaZnO₄ of low density (5.24 g/cm³)", "cell": {"name": "cell 2, site 101", "atoms_with_no_defect": "In24 Ga24 Zn24 O96", "side_Å": 13.11, "film's_density_g/cm³": 5.24}, "charge": "0", "metals_about_the_vacant_site_in_the_perfect_film": "InGa2Zn", "atoms_within_4_Å_of_the_defect_or_described_below,_by_their_numbers_in_this_cell,_xyz_in_Å": "the vacant site: 0.00 0.00 0.00; Zn 56: -0.25 -1.41 -0.86; Ga 25: -1.07 -0.33 1.46; Ga 32: -0.66 1.08 -1.37; O 133: 0.65 0.32 1.88; In 13: 2.01 1.23 0.69; O 113: 1.12 -2.49 -0.05; O 96: -1.42 -2.14 1.11; O 90: -2.67 0.45 0.84; O 109: -1.70 2.47 -0.57; O 89: 1.00 2.94 0.27; O 157: 0.67 2.00 -2.43; O 120: -2.19 0.69 -2.48; O 100: -1.37 -2.39 -2.11; O 163: 3.26 0.94 -0.92; O 159: -1.49 -0.07 3.27; Zn 62: 2.31 0.90 -2.73; Zn 51: -0.20 1.37 3.47; In 6: 0.15 -3.52 1.58; O 102: -1.15 2.81 2.58", "O": "atom 133", "is": "the most changed O within 4 Å", "neighbours_(and_how_many_O_each_metal_has)": "Ga at 1.89 Å (4 O), In at 2.03 Å (4 O), Zn at 2.09 Å (4 O)", "from_the_defect_Å": 2.01, "in_the_perfect_film": "Ga at 1.96 Å (5 O), Zn at 2.00 Å (4 O), In at 2.03 Å (5 O)", "moved_from_there_Å": 1.1, "initial-state_shift_in_r²SCAN_eV": -0.05, "of_which_the_change_from_the_perfect_film_eV": 0.76, "absorption_in_the_perfect_film": {"cross-section_in_Mb_at_every_0.5_eV_from_528_eV": {"r²SCAN, whole hole": "0.00 0.00 0.00 0.01 0.08 0.20 0.34 0.43 0.49 0.58 0.65 0.63 0.67 0.68 0.61 0.53 0.43 0.42 0.50 0.60 0.68 0.76 0.76 0.75 0.83 0.81 0.72 0.67 0.62 0.56 0.50 0.48 0.45 0.40 0.35 0.30 0.28 0.30 0.32 0.33 0.34", "r²SCAN, half a hole": "0.00 0.00 0.01 0.03 0.10 0.21 0.36 0.50 0.59 0.65 0.66 0.66 0.69 0.71 0.67 0.56 0.50 0.55 0.59 0.63 0.67 0.70 0.74 0.90 0.99 0.91 0.90 0.92 0.85 0.73 0.66 0.63 0.58 0.51 0.41 0.35 0.36 0.37 0.37 0.38 0.39", "LAK, whole hole": "0.00 0.00 0.00 0.03 0.12 0.25 0.37 0.44 0.48 0.54 0.58 0.57 0.65 0.65 0.58 0.51 0.43 0.42 0.51 0.60 0.67 0.73 0.71 0.71 0.78 0.76 0.70 0.68 0.62 0.53 0.48 0.47 0.44 0.39 0.33 0.28 0.28 0.30 0.31 0.32 0.33"}, "peaks_in_eV_(and_Mb)": {"r²SCAN, whole hole": "534.3 (0.69), 538.7 (0.77), 540.2 (0.84)", "r²SCAN, half a hole": "534.5 (0.71), 539.9 (0.99), 541.4 (0.92)", "LAK, whole hole": "534.2 (0.67), 538.6 (0.73), 540.1 (0.79)"}, "edge_eV": {"r²SCAN, whole hole": 530.65, "r²SCAN, half a hole": 530.64, "LAK, whole hole": 530.49}, "mean_energy_eV": {"r²SCAN, whole hole": 538.69, "r²SCAN, half a hole": 538.92, "LAK, whole hole": 538.65}}, "absorption_with_the_defect": {"cross-section_in_Mb_at_every_0.5_eV_from_528_eV": {"r²SCAN, whole hole": "0.00 0.00 0.00 0.00 0.02 0.12 0.37 0.60 0.75 0.77 0.66 0.57 0.48 0.51 0.64 0.72 0.78 0.79 0.66 0.57 0.58 0.62 0.60 0.54 0.53 0.52 0.49 0.47 0.40 0.35 0.35 0.37 0.37 0.37 0.40 0.42 0.43 0.44 0.46 0.44 0.45", "r²SCAN, half a hole": "0.00 0.00 0.00 0.01 0.04 0.16 0.38 0.65 0.85 0.85 0.74 0.58 0.52 0.62 0.73 0.82 0.91 0.89 0.80 0.75 0.70 0.68 0.65 0.68 0.71 0.67 0.65 0.57 0.46 0.41 0.42 0.43 0.42 0.44 0.46 0.47 0.49 0.51 0.49 0.49 0.54", "LAK, whole hole": "0.00 0.00 0.00 0.00 0.04 0.19 0.42 0.59 0.73 0.70 0.60 0.51 0.46 0.53 0.66 0.73 0.78 0.75 0.64 0.57 0.59 0.60 0.56 0.51 0.50 0.49 0.46 0.44 0.38 0.34 0.35 0.37 0.37 0.37 0.41 0.42 0.42 0.43 0.43 0.43 0.45"}, "peaks_in_eV_(and_Mb)": {"r²SCAN, whole hole": "532.3 (0.79), 536.3 (0.80), 538.6 (0.62)", "r²SCAN, half a hole": "532.2 (0.87), 536.2 (0.91), 539.9 (0.71), 546.5 (0.51)", "LAK, whole hole": "532.1 (0.75), 536.1 (0.78), 538.3 (0.60)"}, "edge_eV": {"r²SCAN, whole hole": 530.79, "r²SCAN, half a hole": 530.72, "LAK, whole hole": 530.64}, "mean_energy_eV": {"r²SCAN, whole hole": 538.52, "r²SCAN, half a hole": 538.57, "LAK, whole hole": 538.47}}, "change_from_the_perfect_film_eV": {"edge": {"r²SCAN, whole hole": 0.13, "r²SCAN, half a hole": 0.08, "LAK, whole hole": 0.15}, "mean energy": {"r²SCAN, whole hole": -0.18, "r²SCAN, half a hole": -0.35, "LAK, whole hole": -0.18}}, "run_times": ["r²SCAN ground state, with core levels and field gradients, in VASP, 2 runs (167 to 168 atoms): 912 to 1,088 s each on 16 vCPUs (AMD EPYC, Intel Xeon).", "r²SCAN single point with a core hole, and its absorption at that density, in VASP, 2 runs (167 to 168 atoms): 1,607 to 2,552 s each on 16 vCPUs (AMD EPYC, Intel Xeon).", "r²SCAN single point with half a core hole, and its absorption at that density, in VASP, 2 runs (167 to 168 atoms): 1,768 to 3,198 s each on 16 vCPUs (AMD EPYC, Intel Xeon).", "LAK single point with a core hole, and its absorption at that density, in VASP, 2 runs (167 to 168 atoms): 2,173 to 2,689 s each on 16 vCPUs (AMD EPYC).", "LAK ground state, with core levels and field gradients, in VASP, 2 runs (167 to 168 atoms): 773 to 921 s each on 16 vCPUs (AMD EPYC)."]}